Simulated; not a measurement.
{"material": "amorphous SiO₂/largely crystalline HfO₂ with an oxide layer of 50% Al and 50% Zr", "family": "dipole layers between amorphous silica and largely crystalline hafnia", "design": {"dopant": "Al", "codopant": "Zr", "share": 50}, "added_cations_1e14_per_cm2": {"Al": 3.63, "Zr": 3.63}, "method": "Learned potentials made this structure. NEP89 quenched the two films, and PET-MAD relaxed them, and then, with every mass set to 25 u, melted the middle of the stack at 5000 K, held it at 3200 K for 4.5 ps, cooled it to 1400 K in 9 ps and then to 100 K, and relaxed it. r²SCAN at 500 eV (PAW, Γ point, dipole correction) then relaxed it for up to 12 steps, towards 0.12 eV/Å. Atoms tagged 0 stayed where the potentials put them, and those tagged 2 moved as one body. The undoped stacks' and crystalline oxides' values were calculated beforehand in the DFT code, with the same PAW files. A threshold shift is the vacuum step of a blank, which is the same stack with a layer of HfO₂, less this stack's.", "check_against_measurements": "This method missed its check: for six elements, differences between mean shifts were 0.32 V off, where 0.25 was allowed and predicting no change gives 0.44. That supports a large change's direction, and not its size. The other quantities are unchecked. Measured with Al alone, in other stacks: +40 mV for each 10¹⁴/cm² (Suarez-Segovia et al., IEEE Electron Device Letters), and +0.12 V for 0.56 nm of its oxide (Zheng et al., IEEE Transactions on Electron Devices, 2022). No measured shift was compared for Zr.", "limits": "There is no silicon channel, gate metal or fixed charge, and the layer was put at the interface by hand. The potentials have no explicit long-range electrostatics. PET-MAD's energies favour large dipoles more than r²SCAN's do, so it probably exaggerates differences between layers. The slab's free faces can set its gap. The melt's height is fixed by an assumed volume for each oxide, which the added thickness mostly repeats.", "note": "This is one small glass. Its step scatters from glass to glass by 0.6 to 1.2 V, depending on the layer, so only the mean of many is a prediction. A state's shares are as the DFT code divides it among the atoms, and another division would give other shares.", "zero_of_the_shifts": "The blank only adds HfO₂ to HfO₂, which should shift nothing, yet its vacuum step lies 0.26 ± 0.05 V from that of the stack with no layer, for an unknown cause. So the zero of these shifts is unsure by about that much, and those from the blank were mostly more negative than the measured ones.", "threshold_shift_of_all_cells_V": {"mean": 0.092, "standard_error": 0.076, "cells": 128, "mean_from_the_stack_with_no_layer": 0.357}, "r2SCAN": {"vacuum_step_hafnia_less_silica_eV": -3.129, "slab_gap_eV": 2.7, "highest_filled_state_shares": {"Si": 0.04, "O": 0.95, "Hf": 0.0, "Zr": 0.0, "Al": 0.01}, "lowest_empty_state_shares": {"Si": 0.0, "O": 0.45, "Hf": 0.55, "Zr": 0.0, "Al": 0.0}, "threshold_shift_V": 1.589, "largest_force_left_eV_per_angstrom": 0.81, "dopants": {"Al": {"effective_coordination_number": 4.23, "oxygen_bond_angstrom": 1.802, "share_of_its_oxygens_on_Si": 0.56, "share_of_its_oxygens_on_Hf": 0.5}, "Zr": {"effective_coordination_number": 5.15, "oxygen_bond_angstrom": 2.089, "share_of_its_oxygens_on_Si": 0.5, "share_of_its_oxygens_on_Hf": 0.55}}, "Si_O_Si_bridges": 38, "oxygens_on_one_Si": 20, "O_O_bonds": 0}, "structure_from_the_learned_potentials": {"cell_angstrom": [10.5, 10.5, 29.0], "elements": "Si O Si O O O O Si Si Si O Si Si O O O O O Si O O O Si Si O O Si O O Si Si O Si O O O O O Si O O Si O O O O O Si Si O O O O Si Si O O O O O O Si Si O O O O Si O Si O O O Hf Hf O Hf Hf O Hf Hf O O O O O O O O O Hf Hf Hf O O O O O O O Hf Hf Hf Hf O O O O Hf O O O Hf O O Hf O O O O O Hf O O O O O Hf O O O O Hf O Hf Hf Hf Hf O O O O O Hf O O O O Zr Al O O O Zr Zr O O Al O O Zr Al Al O O O", "tags": "1111100100001101100111010101011000010011100001010010110000011100101110112221112112112111112221111212111212121111121222121121221211121111121112211111111111111111111111", "positions_angstrom": [[6.375, 6.851, 9.608], [10.179, 0.053, 12.508], [2.348, 6.484, 11.988], [10.188, 2.6, 10.697], [7.122, 0.432, 9.607], [4.228, 0.771, 5.994], [3.615, 0.023, 8.348], [10.217, 6.499, 10.164], [8.544, 1.323, 6.11], [1.654, 8.799, 6.614], [7.317, 7.693, 6.091], [6.32, 3.353, 6.146], [7.786, 4.654, 10.872], [7.356, 3.546, 9.746], [10.498, 6.438, 8.535], [6.646, 5.814, 10.815], [9.206, 5.275, 10.479], [3.289, 8.769, 6.445], [4.272, 9.977, 6.963], [6.801, 8.268, 10.243], [3.262, 0.531, 12.738], [8.944, 7.161, 17.676], [1.027, 1.058, 5.825], [5.9, 3.123, 9.169], [3.034, 5.487, 8.011], [5.272, 1.987, 10.156], [7.544, 6.204, 6.734], [9.608, 7.882, 10.647], [8.376, 9.32, 7.974], [6.27, 0.936, 10.864], [8.395, 1.681, 15.694], [3.107, 3.1, 7.12], [0.102, 6.146, 6.955], [7.594, 2.522, 5.561], [7.888, 10.376, 5.694], [7.695, 4.0, 12.336], [9.104, 5.886, 6.426], [1.35, 9.315, 8.156], [2.988, 2.13, 12.759], [9.575, 0.019, 10.046], [0.998, 6.309, 11.125], [2.081, 4.222, 7.655], [1.308, 1.248, 7.431], [0.946, 4.78, 6.648], [2.177, 1.953, 5.047], [2.091, 2.832, 11.617], [8.712, 1.345, 7.754], [6.472, 8.771, 11.736], [7.343, 9.203, 6.694], [6.665, 4.953, 6.153], [3.611, 5.236, 16.348], [1.139, 9.95, 5.567], [5.527, 10.126, 11.53], [3.913, 5.616, 9.4], [8.544, 0.18, 8.878], [5.803, 9.532, 7.086], [6.145, 2.661, 7.624], [0.892, 7.412, 6.306], [7.179, 6.339, 8.312], [7.199, 1.524, 12.069], [1.507, 3.622, 9.074], [1.231, 2.549, 10.278], [2.012, 0.276, 8.542], [4.918, 3.121, 5.309], [3.367, 5.731, 10.928], [10.025, 1.533, 5.465], [1.73, 1.024, 9.909], [8.934, 7.084, 15.972], [4.856, 4.319, 9.28], [3.613, 2.255, 5.82], [4.82, 6.948, 9.191], [9.463, 2.712, 16.256], [2.103, 9.619, 22.104], [9.109, 7.948, 23.234], [0.37, 5.511, 21.626], [0.145, 6.296, 19.734], [9.114, 2.634, 21.02], [0.595, 0.224, 18.853], [9.119, 4.522, 22.132], [3.898, 4.39, 18.148], [5.599, 7.87, 19.443], [7.36, 6.703, 23.362], [4.186, 9.216, 19.179], [7.504, 1.139, 20.868], [5.608, 1.556, 22.809], [5.422, 7.594, 17.457], [6.097, 10.073, 14.57], [5.848, 4.802, 17.646], [9.999, 2.836, 13.686], [5.785, 1.556, 19.183], [3.85, 0.22, 22.641], [7.352, 0.22, 22.653], [5.607, 7.956, 23.228], [4.786, 0.156, 16.98], [3.932, 3.648, 20.354], [4.398, 2.915, 12.63], [1.912, 4.856, 18.502], [3.862, 9.142, 23.944], [9.325, 9.825, 18.405], [9.11, 1.552, 22.825], [1.918, 7.002, 19.208], [9.319, 1.778, 12.253], [3.747, 8.792, 16.809], [3.87, 5.514, 21.625], [3.905, 6.24, 19.602], [2.109, 1.556, 22.807], [7.363, 6.367, 19.665], [2.098, 7.049, 21.428], [7.78, 5.325, 17.981], [3.788, 1.166, 20.832], [1.131, 1.848, 16.55], [3.058, 9.848, 15.167], [2.113, 2.632, 21.062], [5.62, 4.528, 22.121], [8.808, 0.457, 14.749], [0.349, 0.218, 22.652], [5.6, 7.048, 21.422], [3.86, 6.701, 23.365], [7.104, 2.349, 14.973], [0.355, 9.138, 23.953], [2.144, 5.856, 13.515], [7.694, 0.534, 18.854], [7.349, 9.141, 23.953], [3.716, 2.518, 17.559], [2.119, 4.526, 22.123], [0.36, 6.697, 23.371], [7.369, 3.655, 20.502], [7.375, 5.512, 21.624], [0.368, 3.578, 20.616], [7.25, 9.065, 19.528], [2.154, 2.364, 14.219], [5.609, 9.621, 22.092], [3.886, 0.837, 18.769], [2.33, 10.325, 17.753], [0.52, 3.413, 17.855], [9.239, 7.997, 19.47], [5.68, 2.583, 21.0], [2.106, 7.951, 23.233], [2.796, 8.025, 12.324], [9.364, 1.755, 19.055], [0.431, 0.886, 20.815], [9.113, 7.045, 21.426], [9.103, 9.615, 22.107], [1.842, 6.067, 15.448], [5.574, 7.977, 12.774], [7.403, 0.976, 16.896], [5.668, 5.005, 14.244], [10.447, 6.776, 15.538], [4.011, 9.25, 13.326], [0.524, 2.833, 15.051], [4.68, 1.988, 15.063], [8.245, 8.27, 15.203], [9.336, 4.299, 18.36], [5.406, 6.11, 15.759], [2.999, 1.289, 15.822], [1.821, 1.994, 19.113], [7.918, 9.197, 12.43], [9.534, 9.403, 11.396], [1.008, 4.321, 15.99], [4.063, 7.556, 15.17], [6.115, 3.274, 13.447], [5.908, 0.913, 15.712], [7.781, 9.615, 14.234], [2.239, 7.459, 17.27], [0.736, 8.745, 19.506], [7.744, 5.893, 16.021]]}, "structure_after_r2SCAN": {"cell_angstrom": [10.5, 10.5, 29.0], "elements": "Si O Si O O O O Si Si Si O Si Si O O O O O Si O O O Si Si O O Si O O Si Si O Si O O O O O Si O O Si O O O O O Si Si O O O O Si Si O O O O O O Si Si O O O O Si O Si O O O Hf Hf O Hf Hf O Hf Hf O O O O O O O O O Hf Hf Hf O O O O O O O Hf Hf Hf Hf O O O O Hf O O O Hf O O Hf O O O O O Hf O O O O O Hf O O O O Hf O Hf Hf Hf Hf O O O O O Hf O O O O Zr Al O O O Zr Zr O O Al O O Zr Al Al O O O", "tags": "1111100100001101100111010101011000010011100001010010110000011100101110112221112112112111112221111212111212121111121222121121221211121111121112211111111111111111111111", "positions_angstrom": [[6.389, 6.847, 9.605], [9.818, 0.245, 12.5], [2.45, 6.546, 11.848], [10.128, 2.57, 10.608], [7.286, 0.431, 9.842], [4.228, 0.771, 5.994], [3.615, 0.023, 8.348], [10.27, 6.552, 10.15], [8.544, 1.323, 6.11], [1.654, 8.799, 6.614], [7.317, 7.693, 6.091], [6.32, 3.353, 6.146], [7.846, 4.679, 10.822], [7.383, 3.564, 9.727], [10.498, 6.438, 8.535], [6.673, 5.804, 10.823], [9.252, 5.342, 10.502], [3.289, 8.769, 6.445], [4.272, 9.977, 6.963], [6.803, 8.253, 10.256], [3.294, 0.702, 12.499], [9.423, 7.665, 17.36], [1.027, 1.058, 5.825], [5.927, 3.122, 9.154], [3.034, 5.487, 8.011], [5.31, 1.956, 10.117], [7.544, 6.204, 6.734], [9.742, 7.94, 10.707], [8.376, 9.32, 7.974], [6.265, 0.962, 10.94], [8.572, 2.298, 15.583], [3.107, 3.1, 7.12], [0.102, 6.146, 6.955], [7.594, 2.522, 5.561], [7.888, 10.376, 5.694], [7.85, 3.945, 12.269], [9.104, 5.886, 6.426], [1.35, 9.315, 8.156], [3.01, 2.291, 12.585], [9.78, -0.029, 9.812], [1.093, 6.312, 11.044], [2.081, 4.222, 7.655], [1.308, 1.248, 7.431], [0.946, 4.78, 6.648], [2.177, 1.953, 5.047], [2.008, 2.945, 11.534], [8.712, 1.345, 7.754], [6.561, 8.762, 11.762], [7.343, 9.203, 6.694], [6.665, 4.953, 6.153], [4.091, 5.608, 16.061], [1.139, 9.95, 5.567], [5.544, 10.096, 11.554], [3.962, 5.624, 9.334], [8.544, 0.18, 8.878], [5.803, 9.532, 7.086], [6.145, 2.661, 7.624], [0.892, 7.412, 6.306], [7.179, 6.339, 8.312], [7.022, 1.634, 12.21], [1.452, 3.643, 9.036], [1.179, 2.555, 10.202], [2.012, 0.276, 8.542], [4.918, 3.121, 5.309], [3.476, 5.756, 10.874], [10.025, 1.533, 5.465], [1.766, 1.056, 9.907], [9.452, 7.677, 15.654], [4.894, 4.323, 9.261], [3.613, 2.255, 5.82], [4.852, 6.964, 9.145], [9.717, 3.31, 16.005], [2.618, 10.026, 21.803], [9.624, 8.355, 22.933], [0.885, 5.918, 21.325], [0.661, 6.722, 19.449], [9.639, 3.025, 20.722], [1.058, 0.714, 18.453], [9.634, 4.929, 21.83], [4.422, 4.76, 17.807], [6.06, 8.224, 19.098], [7.875, 7.11, 23.061], [4.583, 9.534, 18.946], [8.025, 1.54, 20.583], [6.123, 1.963, 22.507], [5.812, 7.983, 17.1], [6.713, 10.285, 14.494], [6.345, 5.237, 17.27], [10.412, 3.338, 13.424], [6.258, 1.966, 18.916], [4.366, 0.627, 22.34], [7.867, 0.627, 22.352], [6.122, 8.363, 22.927], [5.22, 0.465, 16.771], [4.453, 4.047, 20.078], [4.353, 3.186, 12.447], [2.449, 5.236, 18.284], [4.377, 9.549, 23.643], [9.793, 10.261, 18.198], [9.625, 1.959, 22.523], [2.434, 7.432, 18.953], [9.298, 2.232, 12.342], [4.13, 9.144, 16.544], [4.385, 5.922, 21.323], [4.443, 6.626, 19.308], [2.624, 1.963, 22.505], [7.831, 6.746, 19.327], [2.614, 7.456, 21.126], [8.226, 5.855, 17.55], [4.318, 1.569, 20.571], [1.311, 2.106, 16.57], [3.382, 10.189, 14.953], [2.65, 3.044, 20.779], [6.135, 4.935, 21.82], [9.018, 1.268, 14.458], [0.864, 0.625, 22.35], [6.116, 7.455, 21.121], [4.375, 7.108, 23.064], [7.154, 2.877, 15.07], [0.87, 9.545, 23.652], [2.41, 5.952, 13.373], [8.164, 0.904, 18.616], [7.864, 9.548, 23.652], [4.183, 2.868, 17.231], [2.634, 4.933, 21.822], [0.875, 7.104, 23.07], [7.886, 4.035, 20.265], [7.89, 5.919, 21.323], [0.888, 3.997, 20.254], [7.681, 9.463, 19.231], [2.313, 2.521, 14.131], [6.124, 10.028, 21.791], [4.38, 1.198, 18.526], [2.818, 10.714, 17.453], [0.918, 3.875, 17.735], [9.771, 8.424, 19.177], [6.193, 2.998, 20.721], [2.621, 8.358, 22.932], [2.84, 8.13, 12.121], [9.85, 2.248, 18.738], [0.861, 1.312, 20.515], [9.628, 7.452, 21.125], [9.618, 10.022, 21.806], [2.282, 6.385, 15.258], [5.67, 8.011, 12.853], [7.831, 1.324, 16.706], [5.906, 5.248, 13.958], [10.897, 7.087, 15.282], [4.018, 9.392, 13.069], [0.756, 3.232, 14.906], [4.95, 2.022, 14.657], [9.173, 9.048, 14.965], [9.766, 4.867, 18.08], [5.798, 6.589, 15.254], [3.282, 1.597, 15.675], [2.418, 2.326, 18.905], [8.0, 9.232, 12.298], [9.536, 9.548, 11.243], [1.474, 4.597, 15.869], [4.142, 7.847, 14.884], [6.062, 3.358, 13.337], [6.274, 1.132, 15.476], [8.392, 10.153, 13.897], [2.634, 7.839, 17.023], [1.24, 9.181, 19.171], [8.127, 6.626, 15.602]]}, "run_times": ["melt and quench of 2 cells with the learned potential PET-MAD, 64 runs (166 atoms): 2,160 to 4,729 s each on 4 vCPUs (Intel Xeon).", "r²SCAN relaxation, 128 runs (166 atoms): 83 to 837 s each on 16 vCPUs (AMD EPYC, Intel Xeon).", "HSE06 single point, 4 runs (166 atoms): 379 to 714 s each on 16 vCPUs (AMD EPYC, Intel Xeon)."]}